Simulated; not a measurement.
{"formula": "La2Co2Ge", "space_group": "C2/c", "property": "magnetic ordering temperature, exchange couplings and magnons", "method": {"name": "r²SCAN linear response, with a classical Monte Carlo", "program": "The DFT code and UppASD 6.0.2"}, "notes": ["The spins are turned slightly, with all the electrons free to relax, and the energy is mapped on E = −Σ J e·e over pairs of unit vectors, so a positive J favours parallel spins.", "The Curie–Weiss temperature is much rougher than an ordering temperature, and can have the wrong sign where couplings compete.", "A coupling's neighbours are the number of such pairs that an atom of its first site has, on average.", "The remaining notes are on the crystal's structure and ground state.", "r²SCAN puts the magnetic metals Cr, Fe and Co too low in energy beside many of their compounds, so one that has been made can seem unstable, most of all where that element is among its competing phases.", "r²SCAN can give a metal moments that are too large, or that the real one lacks, and can choose the wrong order."], "caution": "Some of these results are doubtful; see the notes after them.", "structure": {"cell": {"a": 9.377, "b": 5.709, "c": 7.897, "beta": 103.97}, "sites": [["La", "8f", 0.1461, 0.1438, 0.147], ["Co", "8f", 0.1473, 0.3618, 0.4992], ["Ge", "4e", 0, 0.6288, 0.25]], "relaxed_in": "r²SCAN", "starting_structure": "a calculated one from the Alexandria database"}, "values": {"neel_temperature_K": 159, "mean_field_temperature_K": 586, "curie_weiss_temperature_K": 456, "model_keeps_the_order": true, "magnon_bandwidth_meV": 760, "fastest_magnon_speed_km_per_s": 29, "slowest_magnon_speed_km_per_s": 23, "mean_spins_with_what_they_induce_μB": {"Co": 0.81}, "chief_couplings": [{"pair": "Co–Co", "distance_Å": 2.31, "neighbours": 1, "spins": "parallel", "J_meV": 122.6}, {"pair": "Co–Co", "distance_Å": 3.18, "neighbours": 1, "spins": "parallel", "J_meV": 14.0}, {"pair": "Co–Co", "distance_Å": 4.23, "neighbours": 1, "spins": "opposed", "J_meV": -4.8}, {"pair": "Co–Co", "distance_Å": 4.25, "neighbours": 2, "spins": "opposed", "J_meV": -6.2}, {"pair": "Co–Co", "distance_Å": 4.89, "neighbours": 2, "spins": "opposed", "J_meV": 2.5}, {"pair": "Co–Co", "distance_Å": 5.49, "neighbours": 2, "spins": "parallel", "J_meV": -4.6}, {"pair": "Co–Co", "distance_Å": 5.49, "neighbours": 4, "spins": "half opposed", "J_meV": -1.6}]}, "ground_state": {"method": "r²SCAN", "program": "dft", "energy_above_hull_meV_per_atom": 198, "magnetic_order": "antiferromagnetic"}, "notes_on_the_results": {"notes": ["With all its spins parallel, the crystal lies 4.2 meV per spin above this order in r²SCAN, which is far less than in the model. So its spins don't follow the model, and none of these values can be relied on.", "In this calculation it is a metal. The moment on La (0.14 μB) counts as induced, and not as a spin. Induced moments are by Hirshfeld's partitioning.", "All of one atom's couplings add up to: Co +151 meV. In such a sum each counts as positive where it favours this order. The model fades them out between 12 and 24 Å, and each sum is of the faded ones, though the chief couplings are given whole. In the model, parallel spins lie 17 meV per spin above this order, with the structure held.", "In the model this order is stable against every small turn, so no spiral, canting or other order lies lower.", "Moments this small change their size as they turn, which the model leaves out, so the temperatures may be wrong by a factor of two or more.", "The magnons are from linear spin-wave theory without anisotropy. The higher magnons would be broadened by the electrons' spin flips. The model holds these small moments at a fixed size, so its magnons may be far off.", "The response is on a k-mesh of 486 points, with a smearing of 0.1 eV.", "A metal's distant couplings converge slowly. In our test on 142 metals of up to 16 atoms, by the force theorem, a k-mesh 1.5 times as fine, with the couplings faded out by 36 Å, changed the mean-field temperature by a median 1%. It changed those stiffnesses and magnon speeds that we would give as values by a median 3%, and one in ten by over 14%, and it reversed the order's stability against small turns in 9 of the metals."]}, "run_times": {"this_property": ["r²SCAN single point (10 atoms, 75 k-points, spin-polarised, light settings): 19 s on 4 vCPUs (Intel Xeon).", "r²SCAN single point with exchange couplings (10 atoms, 486 k-points, spin-polarised): 16 min on 16 vCPUs (Intel Xeon).", "UppASD, classical Heisenberg Monte Carlo temperature scan with the model's ground state and spin waves (4 spins and 2,256 couplings per cell, supercells of some thousands of spins): 7.2 min on 2 vCPUs (AMD EPYC).", "Together these used 4.6 vCPU-hours."]}}